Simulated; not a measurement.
{"material": "WTeSe on HfNBr", "family": "stacked monolayers of unlike semiconductors", "design": {"first": "HfNBr", "second": "WTeSe"}, "what": "The band offsets of one monolayer on another. The barrier for an electron is the second sheet's conduction edge less the first's, and for a hole the first's valence edge less the second's. Where a sheet's two faces are of different elements, the one named last faces the other sheet. A polar sheet's free structure may be given either way up. No sheet's stability was tested. Structures are Cartesian, in Å.", "method": "Each free sheet is relaxed in r²SCAN+rVV10 within its structure type, after a rough relaxation in PBEsol. Its band edges against the vacuum are HSE06's, with r²SCAN's shift by spin–orbit coupling. A slightly strained common cell, relaxed in r²SCAN+rVV10, adds the dipole that joining makes. It stands for a twisted or incommensurate stack, on which the spacing and binding depend. The sheets' mixing of states and screening of each other are left out, as are excitons, and an alloy is one ordered cell. All is in VASP, without spin polarisation.", "check_against_measurements": {"summary": "No barrier for electrons was scored against a measurement in this family. Five between dichalcogenides of Mo, W or Pt were missed by 0.07 eV on average (Baranowski 2017, Li 2021, Catanzaro 2023, Zhao 2024, Zhang 2025). The one that was found for another sheet, from MoS₂ into BN, is converted from two measurements for holes that disagree (Xing 2020, Huberich 2026), and the calculation is 1.3 eV under their mean. The barrier for holes failed its check, mostly through doubtful measurements that it missed by up to 2.8 eV, as from WSe₂ into SnS₂ (Zribi 2019). It was 0.4 to 0.5 eV too small into BN from three dichalcogenides (Ulstrup 2019, Sushko 2020, Magorrian 2022), and 0.4 too large from MoSe₂ into PbI₂ (Xiao 2020). From WS₂ into GaS it is 0.97 eV, against 0.58 for stoichiometric GaS and 0.92 for a sulphur-poor film (Lu 2021). The least change below is a guess from those misses. No binding energy was checked.", "properties": {"barrier for electrons": {"bar": "unchecked", "least_change_taken_as_resolved": "0.6 eV"}}, "failed": {"barrier for holes": "an error in a change of 1.12 eV, against a bar of 0.35 and 1.07 for predicting no change, mostly through three doubtful measurements among nine"}}, "caution": "Some of these results are doubtful; see the notes after them.", "first": {"name": "HfNBr", "formula": "HfNBr", "structure_type": "like β-ZrNCl", "edges_against_the_facing_vacuum_eV": {"r2SCAN": {"valence": -6.532, "conduction": -4.19}, "HSE06": {"valence": -6.974, "conduction": -3.95}, "HSE06_with_spin_orbit_shift": {"valence": -6.949, "conduction": -3.977}}, "edges_in_this_cell's_zone": ["0.17 Å⁻¹ from Γ", "K"], "gap_eV": 2.972, "least_direct_gap_eV": 3.448, "vacuum_rise_from_far_to_facing_side_eV": 0.0, "before_relaxing": {"symbols": ["Br", "Hf", "N", "N", "Hf", "Br"], "cell": [[3.62, 0.0, 0.0], [-1.81, 3.135012, 0.0], [0.0, 0.0, 20.620879]], "positions": [[1.81, 1.045004, 7.0], [0.0, 0.0, 9.010439], [-0.0, 2.090008, 9.460439], [0.0, 0.0, 11.160439], [-0.0, 2.090008, 11.610439], [1.81, 1.045004, 13.620879]]}, "relaxed": {"symbols": ["Br", "Hf", "N", "N", "Hf", "Br"], "cell": [[3.603052, 0.0, 0.0], [-1.801526, 3.120334, 0.0], [0.0, 0.0, 20.526347]], "positions": [[1.801526, 1.040111, 7.0], [0.0, -0.0, 8.972012], [0.0, 2.080223, 9.402258], [0.0, -0.0, 11.124088], [0.0, 2.080223, 11.554334], [1.801526, 1.040111, 13.526347]]}}, "second": {"name": "WTeSe", "formula": "WTeSe", "structure_type": "trigonal prisms, like MoS₂", "edges_against_the_facing_vacuum_eV": {"r2SCAN": {"valence": -5.487, "conduction": -4.011}, "HSE06": {"valence": -5.675, "conduction": -3.876}, "HSE06_with_spin_orbit_shift": {"valence": -5.42, "conduction": -3.926}}, "edges_in_this_cell's_zone": ["K", "K"], "gap_eV": 1.493, "least_direct_gap_eV": 1.493, "vacuum_rise_from_far_to_facing_side_eV": 0.772, "before_relaxing": {"symbols": ["Se", "W", "Te"], "cell": [[3.3667, 0.0, 0.0], [-1.68335, 2.915648, 0.0], [0.0, 0.0, 17.626594]], "positions": [[-0.0, 1.943765, 7.0], [0.0, 0.0, 8.681272], [-0.0, 1.943765, 10.626594]]}, "relaxed": {"symbols": ["Se", "W", "Te"], "cell": [[3.420132, 0.0, 0.0], [-1.710066, 2.961921, 0.0], [0.0, 0.0, 17.471381]], "positions": [[-0.0, 1.974614, 7.0], [-0.0, 0.0, 8.614194], [-0.0, 1.974614, 10.471381]]}}, "alignment": "type II, with electrons in HfNBr and holes in WTeSe, 1.35 eV apart", "barriers_from_first_into_second_eV": {"electron": 0.139, "hole": -1.618}, "stack": {"principal_strains": [[-0.006, -0.006], [0.0061, 0.0061]], "spacing_A": 3.532, "rigid_binding_meV_per_A2": 15.63, "rise_of_second_sheet_by_the_dipole_eV": 0.088, "before_relaxing": {"symbols": ["Br", "Hf", "N", "N", "Hf", "Br", "Br", "Hf", "N", "N", "Hf", "Br", "Br", "Hf", "N", "N", "Hf", "Br", "Br", "Hf", "N", "N", "Hf", "Br", "Br", "Hf", "N", "N", "Hf", "Br", "Br", "Hf", "N", "N", "Hf", "Br", "Br", "Hf", "N", "N", "Hf", "Br", "Br", "Hf", "N", "N", "Hf", "Br", "Br", "Hf", "N", "N", "Hf", "Br", "Br", "Hf", "N", "N", "Hf", "Br", "Br", "Hf", "N", "N", "Hf", "Br", "Br", "Hf", "N", "N", "Hf", "Br", "Se", "W", "Te", "Se", "W", "Te", "Se", "W", "Te", "Se", "W", "Te", "Se", "W", "Te", "Se", "W", "Te", "Se", "W", "Te", "Se", "W", "Te", "Se", "W", "Te", "Se", "W", "Te", "Se", "W", "Te", "Se", "W", "Te", "Se", "W", "Te"], "cell": [[12.406625, 0.0, 0.0], [-6.203313, 10.744453, 0.0], [0.0, 0.0, 27.309728]], "positions": [[-2.067771, 7.162969, 7.0], [-3.101656, 8.953711, 8.972012], [-1.033885, 8.953711, 9.402258], [-3.101656, 8.953711, 11.124088], [-1.033885, 8.953711, 11.554334], [-2.067771, 7.162969, 13.526347], [-2.067771, 3.581484, 7.0], [-3.101656, 5.372227, 8.972012], [-1.033885, 5.372227, 9.402258], [-3.101656, 5.372227, 11.124088], [-1.033885, 5.372227, 11.554334], [-2.067771, 3.581484, 13.526347], [1.033885, 5.372227, 7.0], [-0.0, 7.162969, 8.972012], [2.067771, 7.162969, 9.402258], [-0.0, 7.162969, 11.124088], [2.067771, 7.162969, 11.554334], [1.033885, 5.372227, 13.526347], [4.135541, 7.162969, 7.0], [3.101656, 8.953711, 8.972012], [5.169427, 8.953711, 9.402258], [3.101656, 8.953711, 11.124088], [5.169427, 8.953711, 11.554334], [4.135541, 7.162969, 13.526347], [1.033885, 1.790742, 7.0], [-0.0, 3.581484, 8.972012], [2.067771, 3.581484, 9.402258], [-0.0, 3.581484, 11.124088], [2.067771, 3.581484, 11.554334], [1.033885, 1.790742, 13.526347], [4.135541, 3.581484, 7.0], [3.101656, 5.372227, 8.972012], [5.169427, 5.372227, 9.402258], [3.101656, 5.372227, 11.124088], [5.169427, 5.372227, 11.554334], [4.135541, 3.581484, 13.526347], [7.237197, 5.372227, 7.0], [6.203312, 7.162969, 8.972012], [-4.135541, 7.162969, 9.402258], [6.203312, 7.162969, 11.124088], [-4.135541, 7.162969, 11.554334], [7.237197, 5.372227, 13.526347], [-5.169428, 8.953711, 7.0], [0.0, 0.0, 8.972012], [2.067771, 0.0, 9.402258], [0.0, 0.0, 11.124088], [2.067771, 0.0, 11.554334], [-5.169428, 8.953711, 13.526347], [4.135541, 0.0, 7.0], [3.101656, 1.790742, 8.972012], [5.169427, 1.790742, 9.402258], [3.101656, 1.790742, 11.124088], [5.169427, 1.790742, 11.554334], [4.135541, 0.0, 13.526347], [7.237197, 1.790742, 7.0], [6.203312, 3.581484, 8.972012], [8.271083, 3.581484, 9.402258], [6.203312, 3.581484, 11.124088], [8.271083, 3.581484, 11.554334], [7.237197, 1.790742, 13.526347], [1.033885, 8.953711, 7.0], [6.203312, 0.0, 8.972012], [8.271084, 0.0, 9.402258], [6.203312, 0.0, 11.124088], [8.271084, 0.0, 11.554334], [1.033885, 8.953711, 13.526347], [10.338854, 0.0, 7.0], [9.304969, 1.790742, 8.972012], [-1.033885, 1.790742, 9.402258], [9.304969, 1.790742, 11.124088], [-1.033885, 1.790742, 11.554334], [10.338854, 0.0, 13.526347], [8.899202, 1.271995, 16.838347], [10.330735, 2.649489, 18.452541], [8.899202, 1.271995, 20.309728], [6.513312, 3.751484, 16.838347], [7.944846, 5.128978, 18.452541], [6.513312, 3.751484, 20.309728], [5.558957, 0.445499, 16.838347], [6.99049, 1.822993, 18.452541], [5.558957, 0.445499, 20.309728], [4.127423, 6.230974, 16.838347], [5.558956, 7.608468, 18.452541], [4.127423, 6.230974, 20.309728], [3.173067, 2.924988, 16.838347], [4.604601, 4.302482, 18.452541], [3.173067, 2.924988, 20.309728], [-3.984601, 10.363456, 16.838347], [3.650245, 0.996496, 18.452541], [-3.984601, 10.363456, 20.309728], [1.741533, 8.710463, 16.838347], [3.173067, 10.087957, 18.452541], [1.741533, 8.710463, 20.309728], [0.787178, 5.404477, 16.838347], [2.218711, 6.781971, 18.452541], [0.787178, 5.404477, 20.309728], [-0.167178, 2.098492, 16.838347], [1.264356, 3.475986, 18.452541], [-0.167178, 2.098492, 20.309728], [5.081778, 9.536959, 16.838347], [0.31, 0.17, 18.452541], [5.081778, 9.536959, 20.309728], [-1.598712, 7.883966, 16.838347], [-0.167178, 9.26146, 18.452541], [-1.598712, 7.883966, 20.309728], [9.853557, 4.577981, 16.838347], [-1.121534, 5.955475, 18.452541], [9.853557, 4.577981, 20.309728], [7.467668, 7.05747, 16.838347], [-3.507423, 8.434964, 18.452541], [7.467668, 7.05747, 20.309728]]}, "relaxed": {"symbols": ["Br", "Hf", "N", "N", "Hf", "Br", "Br", "Hf", "N", "N", "Hf", "Br", "Br", "Hf", "N", "N", "Hf", "Br", "Br", "Hf", "N", "N", "Hf", "Br", "Br", "Hf", "N", "N", "Hf", "Br", "Br", "Hf", "N", "N", "Hf", "Br", "Br", "Hf", "N", "N", "Hf", "Br", "Br", "Hf", "N", "N", "Hf", "Br", "Br", "Hf", "N", "N", "Hf", "Br", "Br", "Hf", "N", "N", "Hf", "Br", "Br", "Hf", "N", "N", "Hf", "Br", "Br", "Hf", "N", "N", "Hf", "Br", "Se", "W", "Te", "Se", "W", "Te", "Se", "W", "Te", "Se", "W", "Te", "Se", "W", "Te", "Se", "W", "Te", "Se", "W", "Te", "Se", "W", "Te", "Se", "W", "Te", "Se", "W", "Te", "Se", "W", "Te", "Se", "W", "Te", "Se", "W", "Te"], "cell": [[12.406625, 0.0, 0.0], [-6.203313, 10.744453, 0.0], [0.0, 0.0, 27.543679]], "positions": [[-2.066899, 7.164445, 7.000128], [-3.101965, 8.953772, 8.978996], [-1.033896, 8.954116, 9.415128], [-3.102146, 8.953835, 11.140016], [-1.033978, 8.954138, 11.576545], [-2.070791, 7.157361, 13.549218], [10.339687, 3.580075, 7.000051], [-3.102063, 5.371951, 8.977991], [-1.034182, 5.372061, 9.414993], [-3.102477, 5.37092, 11.137759], [-1.034157, 5.3719, 11.575392], [10.342146, 3.575159, 13.553338], [1.032147, 5.372248, 7.000132], [-0.00028, 7.163086, 8.978514], [2.06785, 7.162811, 9.414928], [-0.000631, 7.163233, 11.138444], [2.067827, 7.163208, 11.574931], [1.036944, 5.372075, 13.541224], [4.136304, 7.164401, 7.000114], [3.101724, 8.954116, 8.978715], [5.169438, 8.953714, 9.415336], [3.101471, 8.954829, 11.139209], [5.169281, 8.95376, 11.578109], [4.135569, 7.170147, 13.550524], [1.034672, 1.792262, 7.000118], [-7.5e-05, 3.581077, 8.978648], [2.067905, 3.581744, 9.415085], [-1.2e-05, 3.580534, 11.138976], [2.068198, 3.581557, 11.576122], [1.039354, 1.789769, 13.555158], [4.136289, 3.580041, 7.000041], [3.102067, 5.372166, 8.977896], [5.169649, 5.372178, 9.415193], [3.103145, 5.372393, 11.137267], [5.170008, 5.372033, 11.577342], [4.140512, 3.586057, 13.554093], [7.235476, 5.37224, 7.000016], [6.203411, 7.163001, 8.978905], [-4.135292, 7.16266, 9.415271], [6.203777, 7.162908, 11.139856], [-4.135564, 7.162563, 11.57794], [7.238672, 5.371777, 13.558583], [7.238016, 8.952246, 7.000092], [-4e-06, -5.1e-05, 8.97849], [2.067495, 0.000161, 9.415389], [-9e-05, 3.9e-05, 11.139368], [2.067935, 0.000232, 11.57864], [7.23638, 8.953669, 13.559863], [4.133837, -5e-06, 7.000066], [3.101836, 1.790579, 8.978817], [5.169465, 1.790953, 9.415286], [3.10249, 1.790866, 11.139594], [5.169774, 1.791234, 11.578104], [4.132073, -0.000453, 13.557539], [7.238013, 1.792187, 7.0], [6.203444, 3.581411, 8.978538], [8.271095, 3.581343, 9.415179], [6.203992, 3.581376, 11.139053], [8.270842, 3.581134, 11.578013], [7.235241, 1.791049, 13.559877], [1.034706, 8.952192, 7.000098], [6.203137, 0.000349, 8.977976], [8.270547, 3.1e-05, 9.415186], [6.202723, 0.001413, 11.137757], [8.270657, 0.000523, 11.577488], [1.026683, 8.955155, 13.547485], [10.337112, -3e-05, 7.000061], [9.304779, 1.790723, 8.978623], [-1.034052, 1.790398, 9.41523], [9.304227, 1.790619, 11.139244], [-1.034367, 1.79076, 11.577818], [10.336922, 0.001253, 13.557878], [8.900086, 1.2728, 17.082132], [10.328744, 2.650311, 18.692515], [8.898893, 1.272025, 20.540433], [6.513353, 3.749765, 17.080566], [7.942766, 5.13014, 18.691422], [6.513907, 3.751328, 20.540676], [5.562552, 0.446586, 17.083276], [6.991363, 1.82444, 18.691432], [5.559012, 0.446297, 20.540512], [4.127516, 6.224757, 17.090715], [5.560436, 7.608617, 18.692009], [4.129208, 6.230169, 20.541851], [3.169541, 2.921794, 17.085928], [4.605582, 4.298231, 18.693382], [3.173008, 2.923587, 20.540932], [-3.985064, 10.364897, 17.080609], [3.650831, 0.995452, 18.690549], [-3.984963, 10.363322, 20.538531], [1.746862, 8.708042, 17.092798], [3.175941, 10.088712, 18.693033], [1.742331, 8.711147, 20.542753], [0.784131, 5.40559, 17.098108], [2.220284, 6.780893, 18.697462], [0.786585, 5.403829, 20.543679], [-0.172077, 2.100359, 17.084789], [1.262998, 3.474353, 18.694648], [-0.16783, 2.097823, 20.540082], [5.083379, 9.53462, 17.08283], [0.309529, 0.169921, 18.68963], [5.082857, 9.537356, 20.540269], [-1.595067, 7.888389, 17.091109], [-0.165525, 9.262857, 18.694993], [-1.599498, 7.885036, 20.542555], [-2.55611, 4.582183, 17.087149], [-1.124215, 5.956866, 18.696975], [-2.554474, 4.577762, 20.541416], [7.468159, 7.057933, 17.080948], [-3.50784, 8.435131, 18.690981], [7.467637, 7.057732, 20.539865]]}}, "notes_on_the_results": {"warnings": ["One barrier is too near zero for this method to settle the type of alignment."]}, "run_times": ["r²SCAN+rVV10 relaxation of a free sheet in VASP, on 9×9 k-points, 2 runs (3 to 6 atoms): 325 to 407 s each on 16 vCPUs (AMD EPYC, Intel Xeon).", "r²SCAN and HSE06 bands of a free sheet in VASP, on 18×18 k-points, 2 runs (3 to 6 atoms): 241 to 1,938 s each on 16 vCPUs (AMD EPYC, Intel Xeon).", "r²SCAN bands of a free sheet with spin–orbit coupling in VASP, on 36×36 k-points, 2 runs (3 to 6 atoms): 333 to 774 s each on 16 vCPUs (AMD EPYC).", "r²SCAN+rVV10 search for the stack's spacing in VASP, on 2×2 k-points (111 atoms): 1,971 s on 60 vCPUs (Intel Xeon).", "r²SCAN+rVV10 relaxation of the stack in VASP, on 2×2 k-points (111 atoms): 1,527 s on 60 vCPUs (Intel Xeon).", "r²SCAN+rVV10 energy and dipole of the stack in VASP, on 2×2 k-points (111 atoms): 1,048 s on 60 vCPUs (Intel Xeon).", "r²SCAN+rVV10 energy and dipole of the stack's lower sheet in VASP, on 2×2 k-points (72 atoms): 1,180 s on 60 vCPUs (AMD EPYC).", "r²SCAN+rVV10 energy and dipole of the stack's upper sheet in VASP, on 2×2 k-points (39 atoms): 281 s on 60 vCPUs (Intel Xeon)."]}